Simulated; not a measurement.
{"formula": "RbNdP4O12", "space_group": "C2/c", "property": "band gap under pressure", "method": {"name": "r²SCAN, from cells of slightly less and more volume with the shape and atoms relaxed, at 0 K", "program": "our DFT code", "known_error": "In our tests of r²SCAN on nine mostly stiff crystals without moments, the gap's dE/d ln V was on average 1.0 eV from the measured one and its dE/dP 7 meV per GPa, though a soft crystal's error per GPa can be many times that; none of those tests used our PAW files with 4f in the core."}, "notes": ["With 4f held in the core, the band edges are those of the other electrons, and the real crystal may have a 4f level between them.", "The remaining notes are on the crystal's structure and ground state.", "Nd is calculated as trivalent, with its 4f electrons held in the core, so their moment and levels are left out. Its PAW file is pslibrary's, regenerated with an added f projector that was set by agreement with VASP.", "The gap in r²SCAN is usually too narrow, but the 4f levels that are left out, above all Pr's and Tb's, can really lie inside a wide gap, and make the real one narrower still."], "structure": {"cell": {"a": 7.905, "b": 12.802, "c": 10.685, "beta": 110.98}, "sites": [["Rb", "4e", 0, 0.1868, 0.25], ["Nd", "4e", 0, 0.8783, 0.25], ["P", "8f", 0.0388, 0.3339, 0.9922], ["P", "8f", 0.2167, 0.477, 0.441], ["O", "8f", 0.0624, 0.2528, 0.6064], ["O", "8f", 0.0674, 0.4316, 0.9098], ["O", "8f", 0.0977, 0.3753, 0.4376], ["O", "8f", 0.1488, 0.0089, 0.4208], ["O", "8f", 0.2066, 0.3037, 0.1049], ["O", "8f", 0.2234, 0.0318, 0.6749]], "relaxed_in": "r²SCAN", "starting_structure": "a measured one from the Crystallography Open Database"}, "values": {"gap_slope_with_pressure_meV_per_GPa": 148, "gap_slope_with_log_volume_eV": -4.64, "least_direct_gap_slope_with_log_volume_eV": -4.5, "hydrostatic_bulk_modulus_GPa": 31.3}, "ground_state": {"method": "r²SCAN", "program": "our DFT code", "energy_above_hull_meV_per_atom": 0, "band_gap_eV": 6.24, "magnetic_order_without_4f_moments": "none"}, "notes_on_the_results": {"notes": ["With 2% less and more volume (steps of 0.02 in ln V), and the shape and atoms relaxed, the pressure changes by +0.66 and −0.59 GPa, which is a bulk modulus of 31.3 GPa. Each 1% of volume changes a by 0.35%, b by 0.48% and c by 0.22%, and the angles too.", "The r²SCAN gap changes by +91 meV when squeezed and by −95 meV when stretched, so dE/d ln V is −4.64 eV and dE/dP is 148.3 meV per GPa.", "The least direct gap changes by +91 meV when squeezed and by −89 meV when stretched, so its dE/d ln V is −4.50 eV and its dE/dP is 143.6 meV per GPa."]}, "run_times": {"this_property": ["Our DFT code, r²SCAN relaxation in a fixed cell, 7 runs (36 atoms, 96 k-points): from 44 s (5 steps) to 65 s (7 steps) on 16 vCPUs (AMD EPYC), summing to 6.5 min.", "Our DFT code, r²SCAN single point with band energies, 3 runs (36 atoms, 3×3×3 k-mesh, bands at 50 k-points): 15 to 20 s each on 16 vCPUs (AMD EPYC), summing to 52 s.", "Together these used 2.0 vCPU-hours."]}}